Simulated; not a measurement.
{"formula": "SrTcCl6", "space_group": "R-3", "property": "band gap", "method": {"name": "HSE06, without phonons or spin–orbit coupling", "program": "dft", "known_error": "In our one test on a magnet of a 4d or 5d metal HSE06's gap was about 2 eV wider than the measured one, and in 44 magnetic insulators of 3d metals it missed by 0.7 eV on average."}, "notes": ["Whether the gap is direct is judged in the zone of the magnetic cell, which is twice as large as the crystal's primitive cell and folds its bands.", "Excitations within a partly filled d shell can absorb light far below this gap.", "The remaining notes are on the crystal's structure and ground state.", "r²SCAN+rVV10 can choose the wrong magnetic order, or give one to a crystal that really has none."], "structure": {"cell": {"a": 6.369, "c": 17.819}, "sites": [["Sr", "3a", 0, 0, 0], ["Tc", "3b", 0, 0, 0.5], ["Cl", "18f", 0.0105, 0.3861, 0.0909]], "relaxed_in": "r²SCAN+rVV10", "starting_structure": "a calculated one from the Alexandria database"}, "values": {"band_gap_eV": 3.08, "gap_type": "indirect", "least_direct_gap_eV": 3.13}, "ground_state": {"method": "r²SCAN+rVV10", "program": "dft", "energy_above_hull_meV_per_atom": 25, "band_gap_eV": 1.92, "magnetic_order": "antiferromagnetic"}, "run_times": {"this_property": ["HSE06 single point with band energies (16 atoms, 18 k-points, bands at 8 k-points, spin-polarised): 93 s on 16 vCPUs (Intel Xeon)."]}}